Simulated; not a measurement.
{"formula": "Ti2Ga3", "space_group": "P4/m", "property": "surface energy and work function", "of": {"face": "(1 0 0)", "terminations": ["Ga, with Ga at 0.65 Å and Ti at 1.22 Å beneath it as cut", "Ga, with Ti at 0.57 Å beneath it as cut"]}, "method": {"name": "r²SCAN on a slab", "program": "dft", "known_error": "In our r²SCAN tests, work functions were 0.2 eV too low on average and up to 0.7 (37 faces of 16 crystals), and five elements' mean surface energies within 21% of measurement; compounds' are untested."}, "notes": ["The surface stress is rough: in our test on one face of a metal, it went from 0.8 to 1.9 N/m with the mesh and the thickness.", "The cut breaks 28.2 Ga–Ga (2.62 to 2.95 Å), 24.2 Ti–Ga (2.63 to 2.75 Å) and 4.0 Ti–Ti (2.92 Å) bonds per nm², for the two new faces together.", "The slab's two sides differ, so its energy and stress are their means, and any pair of numbers is in the order of the terminations.", "The slab is bare and stoichiometric. A learned potential (PET-OMat) chose its cut and starting positions, from which r²SCAN relaxed it, with its middle held. A reconstruction may have been missed, and no other thickness was tried."], "caution": "The crystal's structure or ground state is in some doubt; see the notes after the results.", "structure": {"cell": {"a": 6.238, "c": 3.979}, "sites": [["Ti", "4j", 0.1962, 0.3728, 0], ["Ga", "1a", 0, 0, 0], ["Ga", "1d", 0.5, 0.5, 0.5], ["Ga", "4k", 0.1042, 0.6826, 0.5]], "relaxed_in": "r²SCAN", "starting_structure": "a measured one from the Crystallography Open Database", "slab": {"atoms": 30, "thickness_A": 18.7, "surface_cell": {"a": 3.98, "b": 6.24, "gamma": 90.0}}}, "values": {"mean_surface_energy_J_per_m2": 1.67, "work_function_eV": [4.6, 4.33], "mean_tensile_surface_stress_averaged_over_directions_N_per_m": 2.3, "outer_atoms_move_out_from_slab_middle_A": [{"Ga": 0.0}, {"Ga": -0.06}]}, "ground_state": {"method": "r²SCAN", "program": "dft", "energy_above_hull_meV_per_atom": 0, "magnetic_order": "none"}, "notes_on_the_results": {"notes": ["Another cut of this face gives 1.68 J/m².", "The remaining notes are on the crystal's structure and ground state.", "Learned potentials relaxed some other structures of this formula and put them higher, and DFT didn't calculate them, so one may still be lower."]}, "run_times": {"this_property": ["The learned potential PET-OMat, first guess at the structure, which DFT may not use (10 atoms): 9 s on 4 vCPUs (Intel Xeon).", "The learned potential PET-OMat, screening and relaxations of candidate slabs, 3 runs (at most 112 atoms): from 52 s (1 face) to 3.3 min (14 faces) on 16 vCPUs (AMD EPYC), summing to 5.1 min.", "r²SCAN relaxation in a fixed cell, 5 runs (cell with vacuum): from 56 s (50 atoms, 20 k-points, 5 steps) to 2.4 min (60 atoms, 25 k-points, 6 steps) on 16 vCPUs, summing to 7.0 min.", "r²SCAN single point (50 atoms, 48 k-points, cell with vacuum): 5 s on one H100 GPU.", "r²SCAN single point, 4 runs: from 51 s (10 atoms, 1,470 k-points) to 2.5 min (30 atoms, 98 k-points, cell with vacuum) on 4 vCPUs (Intel Xeon), summing to 7.7 min.", "r²SCAN single point, 5 runs: from 33 s (10 atoms, 1,386 k-points) to 2.1 min (60 atoms, 49 k-points, cell with vacuum) on 16 vCPUs (AMD EPYC), summing to 6.1 min.", "Together these used 5.4 vCPU-hours and 5 s of an H100.", "These runs were for 5 cuts of its faces together."]}}